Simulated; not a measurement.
{"formula": "LaHSe", "space_group": "P6_3/mmc", "property": "band gap", "method": {"name": "HSE06, without phonons or spin–orbit coupling, but for the values that name the coupling", "program": "dft", "known_error": "In our tests on 150 semiconductors to which it gave 1 to 4 eV, HSE06 missed the measured gap by 0.3 eV on average, and was up to about 1 eV too narrow in ionic ones."}, "caution": "The crystal's structure or ground state is in some doubt; see the notes after the results.", "structure": {"cell": {"a": 4.124, "c": 8.073}, "sites": [["La", "2c", "1/3", "2/3", 0.25], ["H", "2d", "1/3", "2/3", 0.75], ["Se", "2a", 0, 0, 0]], "relaxed_in": "r²SCAN", "starting_structure": "a calculated one, made by putting other elements into a structure from the Materials Project or the Crystallography Open Database and relaxing it with the learned potential PET-OMat"}, "values": {"band_gap_eV": 2.92, "gap_type": "direct", "valence_top_at": "Γ", "conduction_bottom_at": "Γ", "least_direct_gap_eV": 2.92, "band_gap_with_spin_orbit_eV": 2.91}, "ground_state": {"method": "r²SCAN", "program": "dft", "energy_above_hull_meV_per_atom": 0, "band_gap_eV": 2.53, "magnetic_order": "none"}, "notes_on_the_results": {"notes": ["The gap with spin–orbit coupling is HSE06's, less the 0.01 eV that the coupling takes from the gap in r²SCAN on this structure.", "The remaining notes are on the crystal's structure and ground state.", "Learned potentials relaxed some other structures of this formula and put them higher, and DFT didn't calculate them, so one may still be lower."]}, "run_times": {"this_property": ["HSE06 single point with band energies (6 atoms, 108 k-points, bands at 4 k-points): 24 s on 16 vCPUs (Intel Xeon).", "r²SCAN+SOC single point with band energies (6 atoms, 108 k-points, with a search for the band edges over many further k-points): 5 s on 16 vCPUs (AMD EPYC).", "Together these used 7.7 vCPU-minutes.", "Of these, the runs added for a study of the band edges with spin–orbit coupling (methods run: r²SCAN+SOC) used 80 vCPU-seconds.", "A calculation may also rest on runs that weren't added for it."]}}